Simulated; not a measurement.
{"formula": "TiVGaC", "space_group": "P-3m1", "property": "plasma frequency and Fermi velocity", "method": {"name": "r²SCAN", "program": "The DFT code and BoltzTraP2 26.3.1", "known_error": "In our tests on 28 metals, its plasma frequencies missed the measured ones by 13% in the median and were mostly too high, most of all in the magnets Fe and FeSn, at 1.7 and 2.6 times the measured."}, "notes": ["BoltzTraP2 interpolated the bands from 4197 irreducible k-points. The sums over the Fermi surface are at 300 K, without spin–orbit coupling. The plasma frequency is Drude's, unscreened. All electrons are taken to have one mean free path λ, which isn't calculated. Correlations that make electrons heavier are left out."], "structure": {"cell": {"a": 2.993, "c": 13.063}, "sites": [["Ti", "2d", "1/3", "2/3", 0.0892], ["V", "2d", "1/3", "2/3", 0.4182], ["Ga", "2d", "1/3", "2/3", 0.7424], ["C", "1a", 0, 0, 0], ["C", "1b", 0, 0, 0.5]], "relaxed_in": "r²SCAN", "starting_structure": "a calculated one, made by putting other elements into a structure from the Materials Project or the Crystallography Open Database and relaxing it with the learned potential PET-OMat"}, "values": {"plasma_frequency_eV": 2.64, "rms_fermi_velocity_1e5_m_per_s": 3.21, "resistivity_times_mean_free_path_1e-16_ohm_m2": 25.0, "lowest_plasma_frequency_eV": 2.49, "highest_plasma_frequency_eV": 2.71, "resistivity_times_mean_free_path_along_best_axis_1e-16_ohm_m2": 23.8, "resistivity_times_mean_free_path_along_worst_axis_1e-16_ohm_m2": 28.0}, "ground_state": {"method": "r²SCAN", "program": "dft", "energy_above_hull_meV_per_atom": 9, "magnetic_order": "none"}, "notes_on_the_results": {"notes": ["The plasma frequency is 2.71 eV in the ab plane and 2.49 along c, with a root mean square of 2.64. On their own k-mesh, these sums have 0.33 states per eV and atom at the Fermi level.", "The resistivity times λ is 23.8 × 10⁻¹⁶ Ω m² in the ab plane and 28.0 along c, with a harmonic mean of 25.0."]}, "run_times": {"this_property": ["r²SCAN single point with band energies (8 atoms, 441 k-points, bands at 101 k-points): 15 s on 4 vCPUs (AMD EPYC).", "r²SCAN single point with band energies, 9 runs (8 atoms, 441 k-points): from 8 s (bands at 236 k-points) to 23 s (bands at 2,099 k-points) on 16 vCPUs (AMD EPYC), summing to 2.0 min.", "BoltzTraP2, band interpolation and Boltzmann transport, 4 runs (8 atoms, 6 bands): from 4 s (101 irreducible k-points) to 23 s (1,672 irreducible k-points) on 4 vCPUs (AMD EPYC), summing to 38 s.", "BoltzTraP2, band interpolation and Boltzmann transport (8 atoms, 6 bands, 4,197 irreducible k-points): 67 s on 32 vCPUs (AMD EPYC).", "Together these used 72 vCPU-minutes."]}}